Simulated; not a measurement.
{"formula": "La6Ir3Au2", "space_group": "C2/m", "property": "relaxed structure and formation energy", "method": {"name": "r²SCAN", "program": "our DFT code", "known_error": "On alloys and other crystals with few anions or none in our tests, it missed measured formation enthalpies by 0.05 eV per atom and volumes by 1.5% on average. Its competing phases and elements may have used any of our builds. Put on one zero, their energies agreed within 0.13 meV per atom in nine of ten, but about one magnetic run in fifty ended in another state."}, "notes": ["A learned potential took the relaxation's first steps, and DFT finished it. No distortion of lower symmetry was looked for, except any that an order of spins or orbitals brings, so the crystal may be unstable against one.", "The values with spin–orbit coupling rest on a further run, with no atom moved. All the others leave it out. In our tests on six compounds, our DFT code and VASP differed by 0.01 eV per atom on average in the coupling's effect on the formation energy.", "The hull is built from a list of measured and predicted phases of these elements, in the same method. Most of those were relaxed by a learned potential and then loosely by DFT, which in a few left the potential's cell as it was.", "In our tests the cohesive energies of 22 transition metals missed by 0.4 eV per atom on average, and a compound carries its elements' errors in proportion.", "The states at the Fermi level are averaged over about 0.1 eV.", "A label such as La1 counts that element's sites, in the structure's order.", "The formation energy is relative to double hcp La, fcc Ir and fcc Au.", "Our list of phases has no other structure of this formula, so none was compared."], "values": {"formation_energy_eV_per_atom": -0.82, "energy_above_hull_meV_per_atom": 27, "cohesive_energy_eV_per_atom": 5.53, "band_gap_eV": 0.0, "states_at_fermi_level_per_eV_per_atom": 0.53, "unenhanced_sommerfeld_coefficient_mJ_per_K2_per_mol_of_atoms": 1.24, "density_g_per_cm3": 8.93, "volume_Å3_per_atom": 30.48, "magnetic_order": "none", "formation_energy_with_spin_orbit_eV_per_atom": -0.79, "band_gap_with_spin_orbit_eV": 0.0, "states_at_fermi_level_with_spin_orbit_per_eV_per_atom": 0.54, "dimensions_of_bonding": 3, "is_polar": false, "nearest_neighbours_Å": {"La–Ir": 2.83, "La–Au": 3.16}, "neighbours": {"La1": "3 Ir (1 at 2.83 and 2 at 2.90 Å) and 2 Au at 3.17 Å", "La2": "3 Ir (1 at 2.85 and 2 at 2.92 Å), 2 Au at 3.16 and 3.17 Å and 3 La (2 at 3.90 and 1 at 3.95 Å)", "Ir1": "6 La (2 at 2.83 and 4 at 2.92 Å) [octahedron, angles 84 to 96°]", "Ir2": "6 La (2 at 2.85, 2 at 2.90 and 2 at 2.92 Å) [octahedron, angles 85 to 97°]", "Au": "6 La (2 at 3.16 and 4 at 3.17 Å) [octahedron, angles 83 to 99°]"}, "lowest_mixture_of_other_formulas": [{"formula": "La4Ir2Au", "space_group": "Pnma", "share_of_atoms": 0.636, "formation_energy_eV_per_atom": -0.819, "structure_is_by_analogy": true}, {"formula": "La2IrAu", "space_group": "C2/m", "share_of_atoms": 0.364, "formation_energy_eV_per_atom": -0.896, "structure_is_from": "our own calculations"}], "energy_above_that_mixture_meV_per_atom": 27}, "structure": {"cell": {"a": 7.347, "b": 12.719, "c": 7.575, "beta": 108.67}, "sites": [["La", "4i", 0.2534, 0, 0.7859], ["La", "8j", 0.2334, 0.1711, 0.2151], ["Ir", "2a", 0, 0, 0], ["Ir", "4g", 0, 0.3349, 0], ["Au", "4h", 0, 0.1667, 0.5]], "relaxed_in": "r²SCAN", "before_relaxation": {"source": "a calculated one from the Alexandria database", "space_group": "C2/m", "cell": {"a": 7.36, "b": 12.726, "c": 7.614, "beta": 108.65}, "sites": [["La", "4i", 0.2539, 0, 0.785], ["La", "8j", 0.2338, 0.1707, 0.2148], ["Ir", "2a", 0, 0, 0], ["Ir", "4g", 0, 0.335, 0], ["Au", "4h", 0, 0.1668, 0.5]]}}, "notes_on_the_results": {"notes": ["The relaxed crystal is itself among the listed phases, one from Alexandria.", "No lower state came from starting with parallel or opposed spins."]}, "run_times": {"relaxation_and_ground_state": ["The learned potential PET-MAD, first guess at the structure, which DFT may not use (11 atoms): 14 s on 4 vCPUs (AMD EPYC).", "Our DFT code, r²SCAN single point, 3 runs (11 atoms): from 15 s (96 k-points, light settings) to 40 s (30 k-points, spin-polarised) on 4 vCPUs (AMD EPYC), summing to 72 s.", "Our DFT code, r²SCAN single point, 9 runs: from 10 s (11 atoms, 96 k-points, spin-polarised, light settings) to 41 s (22 atoms, 72 k-points, spin-polarised, light settings) on 16 vCPUs (AMD EPYC), summing to 3.3 min.", "Our DFT code, r²SCAN relaxation (11 atoms, 5×5×5 k-mesh, 5 steps): 21 s on 16 vCPUs (AMD EPYC).", "Our DFT code, r²SCAN single point with band energies (11 atoms, 135 k-points, bands at 209 k-points): 23 s on 16 vCPUs (AMD EPYC).", "Our DFT code, r²SCAN single point with density of states (11 atoms, 63 k-points, 504-point k-mesh for the density of states): 18 s on 16 vCPUs (AMD EPYC).", "Our DFT code, r²SCAN+SOC single point with density of states (11 atoms, 63 k-points, 504-point k-mesh for the density of states): 86 s on 16 vCPUs (AMD EPYC).", "Together these used 98 vCPU-minutes."]}}